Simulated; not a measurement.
{"property": "hyperfine couplings of a paramagnetic defect, as ESR and ENDOR would see them", "host": "silicon", "formula": "Si", "defect": "Ga on a site of Si next to Zn on a site of Si", "symbol": "Ga_Si–Zn_Si", "charge": 0, "spin_S": "1/2", "method": "Every coupling is calculated by DFT, and not measured, in the plane-wave PAW program VASP 6.6.1 (a patched build), with the tensors as in Szász, Hornos, Marsman and Gali (Phys. Rev. B 88, 075202). Each is under its method's name: the screened hybrid HSE06; DD-PBE0, an unscreened hybrid with a share of 1/ε∞ = 0.089 of exact exchange (with ε∞ from HSE06 in our DFT code); the meta-GGA r²SCAN; or the GGA PBEsol. With less exact exchange a trapped carrier tends to spread further. The cell has 216 sites, on r²SCAN's lattice from our DFT code, with the Γ point alone, a cutoff of 400 eV and the PAW files Ga_GW, Si_GW and Zn_GW. The starting structure and the spin came from an earlier search over sites, shapes and spins, in r²SCAN and HSE06 in our DFT code. That state was first relaxed more tightly in HSE06 in that program. HSE06 relaxed it at that spin, aiming at forces under 0.05 eV/Å. Each method was then made self-consistent at that one structure and spin, from HSE06's orbitals. To show the one k-point's error, which is probably smaller in the hybrids, PBEsol was also run on a 2×2×2 Monkhorst–Pack mesh. It leaves out the frozen core's polarisation at Ga, Si and Zn. No quadrupole coupling is given for Ga, as the field gradient there depends too much on the PAW file or on spin–orbit coupling. The calculation is scalar-relativistic, with no spin–orbit coupling, and so has no g shift and no orbital term. It has no vibrations either. Nuclear spins, moments and abundances are from EasySpin's table, after Stone (IAEA INDC(NDS)-0658 and 0650). For Zn the quadrupole moment is from Stone's later table (INDC(NDS)-0833).", "lab_check": "For nuclei other than transition-metal guests' own, the method passed its check against 73 measured couplings of 45 centres: HSE06's median error in a coupling's size was 7%, with 65 within 30%. DD-PBE0's was 7%, r²SCAN's 10% and PBEsol's 19%. HSE06's median error in 16 measured quadrupole couplings' sizes was 8%, and 58 of 71 centres had the point group of their source's model. Signs weren't checked, and many of the measured values were read from abstracts or from others' tables. Another 8 measured centres have no finished calculation.", "known_error": "In tests in HSE06 on a few centres, the largest coupling of the atom with the most spin changed by up to 7% in a cell twice as large (5 centres, in SiC, AlN, Si₃N₄ and HfO₂), by up to 3% with a higher cutoff and finer grids (9 centres), and by under 1% when relaxed further (10). In the first two of those tests, weaker couplings changed by up to 11% and 6%. All of those were at the Γ point. For five more centres in smaller cells of InGaZnO₄, In₂O₃ and ZnO, three of them at a mean-value point, the higher cutoff and finer grids changed none by over 4%. In narrower gaps the spin reaches further, and the errors are larger: for Se⁺ in Si, in PBEsol, 512 sites on a mesh changed the nearest Si's coupling by about 20%, and a weaker one by over a factor of two. Each PAW file was tested on a few small radicals or free ions, against all-electron X2C in PySCF in the same functional, with the coupling's operator by our own code. Each isotope below has VASP's error in a for the worst test with s-like spin, and for the worst with pure p or d spin, whose a comes from polarisation alone, where there was such a test. Those errors are percentages of the all-electron HSE06 value, and a positive one lies on the side away from zero. With p or d spin, much of r²SCAN's and PBEsol's difference from HSE06 in a is this error in the core's treatment, so b and the atoms' spins compare the functionals more fairly. The field gradients weren't tested in that way. Quadrupole couplings of B, Zn, Ga, Ge and In may be somewhat off. Searching 61 defects again, with three times the random moves, found a lower state at 7 of their 183 stable charges (4%).", "definitions": "Couplings are for H = S·A·I, with the state's whole spin S, and include the sign of the isotope's magnetic moment. The isotropic part a is the contact term. The axial part b is half of the dipolar principal value of largest size, so an axial tensor has a + 2b along its axis and a − b across it. At g = 2, 28.0 MHz splits a line by 1 mT. Vzz is the electric field gradient's principal value of largest size, and η is |Vxx − Vyy|/|Vzz|. In the methods other than HSE06, b and Vzz are from the principal values whose axes lie nearest to HSE06's. An atom's spin is the net spin, in electrons, of all the space that is nearer to it than to any other atom, so a vacancy's is shared among its neighbours. The parts by angular momentum are those within its PAW sphere, which misses much of a diffuse orbital and can take in some of a neighbour's. Places are in Å from the defect's middle. They and the axes are in the Cartesian frame of the primitive cell below. A small v is a vacancy.", "notes": ["In HSE06 19% of the net spin lies on the half of the cell's atoms that are furthest from the defect and from its main spins, so its couplings probably depend on the cell's size.", "In PBEsol on the mesh a level is partly filled, or a filled one lies above an empty one, so there the state isn't a gapped ground state at this spin.", "In PBEsol the largest coupling of the atom with the most spin differs between the one k-point and the mesh by 21% of the larger, so the other methods' values may be rough too.", "The energy changes little in HSE06 as the spin is shared otherwise among its atoms, so a real centre may share it otherwise, or show an average."], "structure_in_HSE06": {"in_words": "One Ga lies 0.30 Å from a 4-fold site of Si, with 3 Si at 2.37 to 2.38 Å and 1 Zn at 2.97 Å. One Zn lies 0.32 Å from a 4-fold site of Si, with 3 Si at 2.34 to 2.43 Å and 1 Ga at 2.97 Å. Those two atoms are 2.97 Å apart.", "atoms_as_element_x_y_z_spin": ["Ga 0.84 -0.85 0.88 0.01", "Zn -0.84 0.85 -0.88 0.10", "Si 0.78 2.10 -2.00 0.04", "Si -2.10 -0.78 -2.00 0.04", "Si -0.79 -2.07 2.08 0.01", "Si 2.07 0.79 2.08 0.01", "Si 2.06 -2.06 -0.76 0.02", "Si -2.09 2.08 0.80 0.20"]}, "spin_on_all_atoms_by_element": {"HSE06": {"Ga": 0.01, "Si": 0.89, "Zn": 0.1}, "DD-PBE0": {"Ga": 0.01, "Si": 0.91, "Zn": 0.08}, "r²SCAN": {"Ga": 0.01, "Si": 0.91, "Zn": 0.08}, "PBEsol": {"Ga": 0.01, "Si": 0.92, "Zn": 0.07}, "PBEsol on the mesh": {"Ga": 0.01, "Si": 0.91, "Zn": 0.07}}, "isotopes": {"⁶⁷Zn": {"I": "5/2", "γ/2π_MHz/T": 2.669, "Q_barn": 0.122, "natural_abundance_percent": 4.1, "tests_on_radicals": {"with s-like spin": {"all_electron_a_in_HSE06_MHz": 577, "VASP's_error_percent": {"HSE06": -2, "r²SCAN": -1, "PBEsol": 0}}, "VASP's_error_in_b_in_HSE06_percent": 3}}, "⁶⁹Ga": {"I": "3/2", "γ/2π_MHz/T": 10.248, "Q_barn": 0.171, "natural_abundance_percent": 60.108, "tests_on_radicals": {"with s-like spin": {"all_electron_a_in_HSE06_MHz": 1783, "VASP's_error_percent": {"HSE06": 1, "r²SCAN": -4, "PBEsol": 1}}, "with pure p spin": {"all_electron_a_in_HSE06_MHz": -310, "VASP's_error_percent": {"HSE06": 6, "r²SCAN": 39, "PBEsol": 2}}, "VASP's_error_in_b_in_HSE06_percent": 3}}, "²⁹Si": {"I": "1/2", "γ/2π_MHz/T": -8.465, "natural_abundance_percent": 4.6832, "tests_on_radicals": {"with s-like spin": {"all_electron_a_in_HSE06_MHz": -416, "VASP's_error_percent": {"HSE06": 1, "r²SCAN": -5, "PBEsol": 2}}, "with pure p spin": {"all_electron_a_in_HSE06_MHz": -145, "VASP's_error_percent": {"HSE06": 3, "r²SCAN": -15, "PBEsol": 8}}, "VASP's_error_in_b_in_HSE06_percent": -1}}}, "about_the_shells": "No symmetry was imposed on the runs. The approximate point group has those of the crystal's operations that keep the nearby atoms within 0.07 Å (0.2 Å in a flexible network, if its bonds match), and the main spins and their couplings within 15%, in HSE06 or on a mesh if one was run. Spins and tensors are averaged over it, since the supercell and its k-point often have less symmetry than the defect. Where they split like nuclei by more than that, the group found is too low. A shell is the nuclei of one element that lie about as far from the defect's middle and whose principal values match within about 5% of the largest, by symmetry or by chance. Its values are their mean, and its place, neighbours and axis are those of one of them. Only the defect's own atoms, those with the most spin and the most strongly coupled are given, and none that lies nearly as close to the defect's image in the next cell. The values are for one frozen structure, whose spin can be gathered on fewer atoms than ESR finds. A real centre that hops or tunnels between like distortions shows their average, and one on another of the host's sites may differ.", "approximate_point_group": "Cs", "shells": [{"nucleus": "⁶⁷Zn", "count": 1, "role": "the defect's own", "place_Å": "-0.84 0.85 -0.88", "from_the_nearest_atom_with_the_most_spin_Å": 2.43, "neighbours": "3 Si at 2.34 to 2.43 Å", "spin_on_each_atom": {"HSE06": 0.1, "DD-PBE0": 0.082, "r²SCAN": 0.08, "PBEsol": 0.067, "PBEsol on the mesh": 0.075}, "spin_in_its_sphere_in_HSE06": {"s": -0.003, "p": 0.053, "d": 0.007}, "isotropic_a_MHz": {"HSE06": -20.5, "DD-PBE0": -12.4, "r²SCAN": -11.9, "PBEsol": -4.25, "PBEsol on the mesh": -5.34}, "axial_b_MHz": {"HSE06": 9.25, "DD-PBE0": 7.44, "r²SCAN": 7.26, "PBEsol": 5.89, "PBEsol on the mesh": 4.21}, "principal_values_in_HSE06_MHz": [-30.9, -28.5, -1.96], "axis_of_b_in_HSE06": "-0.43 0.43 0.79", "quadrupole_coupling_eQVzz/h_MHz": {"HSE06": 46.4, "DD-PBE0": 46.2, "r²SCAN": 47.1, "PBEsol": 45.0, "PBEsol on the mesh": 44.5}, "η_in_HSE06": 0.68}, {"nucleus": "⁶⁹Ga", "count": 1, "role": "the defect's own", "place_Å": "0.84 -0.85 0.88", "from_the_nearest_atom_with_the_most_spin_Å": 4.14, "neighbours": "3 Si at 2.37 to 2.38 Å", "spin_on_each_atom": {"HSE06": 0.01, "DD-PBE0": 0.013, "r²SCAN": 0.012, "PBEsol": 0.015, "PBEsol on the mesh": 0.014}, "spin_in_its_sphere_in_HSE06": {"s": -0.001, "p": 0.013, "d": 0.003}, "isotropic_a_MHz": {"HSE06": -16.8, "DD-PBE0": -13.8, "r²SCAN": -11.3, "PBEsol": -8.14, "PBEsol on the mesh": -8.98}, "axial_b_MHz": {"HSE06": 6.37, "DD-PBE0": 6.53, "r²SCAN": 6.53, "PBEsol": 6.42, "PBEsol on the mesh": 3.1}, "principal_values_in_HSE06_MHz": [-24.0, -22.5, -4.09], "axis_of_b_in_HSE06": "-0.43 0.43 0.79"}, {"nucleus": "²⁹Si", "count": 1, "role": "the one with the most spin in HSE06", "place_Å": "-2.09 2.08 0.80", "neighbours": "3 Si at 2.34 to 2.36 Å and 1 Zn at 2.43 Å", "spin_on_each_atom": {"HSE06": 0.196, "DD-PBE0": 0.152, "r²SCAN": 0.148, "PBEsol": 0.117, "PBEsol on the mesh": 0.099}, "spin_in_its_sphere_in_HSE06": {"s": 0.008, "p": 0.083, "d": 0.001}, "isotropic_a_MHz": {"HSE06": -56.3, "DD-PBE0": -42.8, "r²SCAN": -51.6, "PBEsol": -37.2, "PBEsol on the mesh": -28.9}, "axial_b_MHz": {"HSE06": -27.2, "DD-PBE0": -21.0, "r²SCAN": -20.3, "PBEsol": -15.9, "PBEsol on the mesh": -12.8}, "principal_values_in_HSE06_MHz": [-111, -29.3, -28.9], "axis_of_b_in_HSE06": "-0.56 0.56 0.62"}, {"nucleus": "²⁹Si", "count": 2, "caution": "Some of these results are doubtful; see the notes after them.", "place_Å": "0.78 2.10 -2.00", "from_the_nearest_atom_with_the_most_spin_Å": 4.01, "neighbours": "3 Si at 2.32 to 2.36 Å and 1 Zn at 2.34 Å", "spin_on_each_atom": {"HSE06": 0.045, "DD-PBE0": 0.037, "r²SCAN": 0.036, "PBEsol": 0.031, "PBEsol on the mesh": 0.047}, "spin_in_its_sphere_in_HSE06": {"s": 0.001, "p": 0.019, "d": 0.002}, "isotropic_a_MHz": {"HSE06": -6.7, "DD-PBE0": -4.98, "r²SCAN": -7.75, "PBEsol": -5.45, "PBEsol on the mesh": -10.8}, "axial_b_MHz": {"HSE06": -6.43, "DD-PBE0": -5.26, "r²SCAN": -5.09, "PBEsol": -4.24, "PBEsol on the mesh": -5.7}, "principal_values_in_HSE06_MHz": [-19.6, -0.77, 0.22], "axis_of_b_in_HSE06": "-0.59 -0.27 0.77", "notes_on_the_results": {"caution": ["Between the one k-point and the mesh, PBEsol differs by over a third in this shell's largest hyperfine coupling, so every method is rough there."]}}, {"nucleus": "²⁹Si", "count": 1, "place_Å": "-4.77 4.77 0.71", "from_the_nearest_atom_with_the_most_spin_Å": 3.8, "neighbours": "4 Si at 2.36 to 2.37 Å", "spin_on_each_atom": {"HSE06": 0.026, "DD-PBE0": 0.023, "r²SCAN": 0.023, "PBEsol": 0.02, "PBEsol on the mesh": 0.016}, "spin_in_its_sphere_in_HSE06": {"s": 0.001, "p": 0.012, "d": 0.001}, "isotropic_a_MHz": {"HSE06": -7.84, "DD-PBE0": -6.26, "r²SCAN": -9.45, "PBEsol": -6.0, "PBEsol on the mesh": -4.97}, "axial_b_MHz": {"HSE06": -4.12, "DD-PBE0": -3.54, "r²SCAN": -3.52, "PBEsol": -2.98, "PBEsol on the mesh": -2.24}, "principal_values_in_HSE06_MHz": [-16.1, -3.84, -3.61], "axis_of_b_in_HSE06": "0.59 -0.59 -0.56"}, {"nucleus": "²⁹Si", "count": 2, "place_Å": "-4.79 2.05 3.44", "from_the_nearest_atom_with_the_most_spin_Å": 3.78, "neighbours": "4 Si at 2.35 to 2.36 Å", "spin_on_each_atom": {"HSE06": 0.027, "DD-PBE0": 0.024, "r²SCAN": 0.024, "PBEsol": 0.021, "PBEsol on the mesh": 0.018}, "spin_in_its_sphere_in_HSE06": {"s": 0.001, "p": 0.013, "d": 0.001}, "isotropic_a_MHz": {"HSE06": -7.28, "DD-PBE0": -5.93, "r²SCAN": -9.38, "PBEsol": -6.02, "PBEsol on the mesh": -5.01}, "axial_b_MHz": {"HSE06": -4.3, "DD-PBE0": -3.76, "r²SCAN": -3.72, "PBEsol": -3.19, "PBEsol on the mesh": -2.52}, "principal_values_in_HSE06_MHz": [-15.9, -3.14, -2.82], "axis_of_b_in_HSE06": "-0.60 0.49 0.64"}, {"nucleus": "²⁹Si", "count": 1, "caution": "Some of these results are doubtful; see the notes after them.", "place_Å": "2.06 -2.06 -0.76", "from_the_nearest_atom_with_the_most_spin_Å": 6.07, "neighbours": "3 Si at 2.34 to 2.37 Å and 1 Ga at 2.38 Å", "spin_on_each_atom": {"HSE06": 0.023, "DD-PBE0": 0.023, "r²SCAN": 0.023, "PBEsol": 0.022, "PBEsol on the mesh": 0.016}, "spin_in_its_sphere_in_HSE06": {"s": 0.001, "p": 0.011}, "isotropic_a_MHz": {"HSE06": -4.3, "DD-PBE0": -3.67, "r²SCAN": -6.11, "PBEsol": -3.98, "PBEsol on the mesh": -2.69}, "axial_b_MHz": {"HSE06": -3.58, "DD-PBE0": -3.63, "r²SCAN": -3.51, "PBEsol": -3.45, "PBEsol on the mesh": -2.2}, "principal_values_in_HSE06_MHz": [-11.5, -0.74, -0.69], "axis_of_b_in_HSE06": "-0.54 0.54 0.64", "notes_on_the_results": {"caution": ["Between the one k-point and the mesh, PBEsol differs by over a third in this shell's largest hyperfine coupling, so every method is rough there."]}}, {"nucleus": "²⁹Si", "count": 2, "place_Å": "2.06 0.70 -3.39", "from_the_nearest_atom_with_the_most_spin_Å": 6.05, "neighbours": "4 Si at 2.35 to 2.36 Å", "spin_on_each_atom": {"HSE06": 0.024, "DD-PBE0": 0.022, "r²SCAN": 0.022, "PBEsol": 0.02, "PBEsol on the mesh": 0.018}, "spin_in_its_sphere_in_HSE06": {"s": 0.001, "p": 0.011, "d": 0.001}, "isotropic_a_MHz": {"HSE06": -3.83, "DD-PBE0": -3.01, "r²SCAN": -6.21, "PBEsol": -3.5, "PBEsol on the mesh": -2.82}, "axial_b_MHz": {"HSE06": -3.76, "DD-PBE0": -3.35, "r²SCAN": -3.34, "PBEsol": -2.92, "PBEsol on the mesh": -2.15}, "principal_values_in_HSE06_MHz": [-11.4, -0.24, 0.1], "axis_of_b_in_HSE06": "-0.60 0.43 0.68"}], "agreement_between_methods": {"about": "Each is against HSE06. The overlap is 1 − Σ|s − s′|/Σ(|s| + |s′|) over all atoms, and is 1 where their spins are the same. The counts and the mean are over the shells above that have a principal value of 5 MHz or more in HSE06, and the mean is of the changes' sizes, in the principal value whose axis lies nearest to that of HSE06's largest.", "DD-PBE0": {"overlap_of_the_atoms'_spins": 0.9, "shells_with_the_same_sign_of_a": "8 of 8", "same_strongest_shell": true, "mean_change_in_the_largest_principal_value_percent": 18}, "r²SCAN": {"overlap_of_the_atoms'_spins": 0.88, "shells_with_the_same_sign_of_a": "8 of 8", "same_strongest_shell": true, "mean_change_in_the_largest_principal_value_percent": 15}, "PBEsol": {"overlap_of_the_atoms'_spins": 0.82, "shells_with_the_same_sign_of_a": "8 of 8", "same_strongest_shell": true, "mean_change_in_the_largest_principal_value_percent": 30}}, "host_crystal": {"space_group": "Fd-3m", "primitive_cell_Å": ["0.0000 2.7221 -2.7221", "-2.7221 -2.7221 0.0000", "0.0000 2.7221 2.7221"], "supercell_matrix": [[-3, -6, -3], [-3, 0, 3], [-3, 0, -3]], "nearest_image_Å": 16.3}, "run_times": ["a rough start in PBEsol or PBEsol+U, an HSE06 relaxation, and the couplings in HSE06 and then in the three other methods, and in PBEsol on a mesh, in VASP (216 atoms): 6,539 s on 32 vCPUs (Intel Xeon)."]}